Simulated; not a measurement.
{"material": "A free film of polar orthorhombic (Pca2₁) HfO2 with (111) faces, 5 layers of cations thick, at +1.5% biaxial strain, with 1 × (OH⁻ added on the polarisation's positive face and H⁺ added on its negative one) in the cell", "series": ["A free film of polar orthorhombic (Pca2₁) HfO2 with (111) faces, 5 layers of cations thick, with 1 × (OH⁻ added on the polarisation's positive face and H⁺ added on its negative one) in the cell. What changes is the strain.", "A free film of polar orthorhombic (Pca2₁) HfO2 with (111) faces, 5 layers of cations thick, at +1.5% biaxial strain. What changes is what cancels the polarisation's bound charge.", "A free film of a compound in the phase polar orthorhombic (Pca2₁) with (111) faces, 5 layers of cations thick, at +1.5% biaxial strain, with 1 × (OH⁻ added on the polarisation's positive face and H⁺ added on its negative one) in the cell. What changes is the compound."], "method": "Plane-wave PAW DFT in VASP 6.6.1, with static nuclei and a 600 eV cutoff, on a neutral periodic film of Hf20O41H2 with 14 Å of vacuum and a dipole correction. It was cut from the crystal's r²SCAN+rVV10 structure (indexed on a cell of 5.225, 5.015 and 5.038 Å at 90.0°, 90.0° and 90.0°), with a face of 7.215 × 7.351 Å at 60.8°. Energies are on a 1×2 k-mesh that is shifted off Γ. Levels are on a 2×2 one with Γ, which can miss a band's edge, and so are HSE06's energies, as differences from r²SCAN+rVV10's. One-shot HSE06 is HSE06's energy and levels on r²SCAN+rVV10's orbitals, without self-consistency. There is no vibrational energy, substrate or electrode. The learned potential PET-MAD, with an electrostatic term of ours, relaxed 792 arrangements of a face on 1 cut of the crystal, with the inside held, and then 44 whole films. It also relaxed 3 starts made from the forms that like films take at another thickness or strain, in a smaller cell or in a like compound. With steps from PET-MAD, r²SCAN+rVV10 relaxed 2 structures, and this is the lowest that keeps the phase. The others ended +0.01 eV from it. No larger cell was searched, and no other phase unless this film or a like one fell into it. Every atom was free, with no symmetry. The other functionals' values are single points on that structure and on its crystal's. By our own marks, a film keeps its phase if at most a twentieth of its middle layers' bonds break, as few are new, and as vectors they lie within 0.35 Å of the crystal's on average. A bond that moves by over 1.2 Å counts as broken.", "known_errors": ["We have no measured energy for this sort of ending.", "The crystals' ionisation energies in HSE06, one-shot or self-consistent, against 9 from photoemission on oxides and GaN: 7% off on average (our mark is 10%), and 3 are too large in size; the changes between them are 71% off (mark 50%), and 24 of 27 go the right way. This missed our marks.", "A search with twice the effort, from another seed, found a lower form, by over 0.02 J/m², in 3 of 34 films with an ending or moved ions that keep their phase. The largest gain was 0.09 J/m², or 8% of their mean surface energy.", "The records give the forms so found, but a film with no such start may have missed as much.", "With hydrogen on the faces, the levels depend on which of several nearly tied arrangements is lowest. In 33 of our first 94 watered films with several forms, those within 0.1 eV of each other differed by over 0.5 eV in the vacuum's step, and by up to 1.9 eV, or 30% of an ionisation energy.", "In PBEsol, Quantum ESPRESSO's energies for each area differ from VASP's by 1.1% on average, in 82 of our bare films.", "On average over the 348 of our bare HfO2 films that had both, one-shot HSE06 differs from self-consistent HSE06 by 0.3% in the energy for each area, +0.05 eV (+0.6%) in the ionisation energy and +0.13 eV (+2.5%) in the gap.", "Another code, our DFT code, with its own PAW files, puts the polar, antipolar and tetragonal crystals' r²SCAN+rVV10 energies over the monoclinic's within 2.1 meV per cation of VASP's, and within 3.5%."], "thickness_at_the_crystal's_density_nm": 1.45, "r²SCAN+rVV10_phase": "Of the 53 bonds that its middle has as cut, it has broken 0, and it has made 0 new. As vectors they lie 0.04 Å from the crystal's. The coordination there is 6.8. So it keeps its phase.", "energies": {"about": "The film's energy over that of its crystal under the same strain and the gases, for the area of its two faces, so it's their mean. The cell takes up 1 H2O, as free molecules at 0 K.", "surface_energy_J_per_m2": {"r²SCAN+rVV10": 1.368, "r²SCAN": 1.151, "PBEsol": 1.079, "LDA": 1.24, "one-shot HSE06": 1.064, "spread_as_percent_of_the_main_value": 22}, "the_compound's_usual_phase": "monoclinic (P2₁/c)", "the_film's_energy_over_that_phase's_crystal_and_the_gases_meV_per_cation": {"r²SCAN+rVV10": 458.2, "r²SCAN": 406.2, "PBEsol": 388.5, "LDA": 442.5, "one-shot HSE06": 393.8}, "its_own_crystal's_part_of_that_meV_per_cation": {"r²SCAN+rVV10": 63.2, "r²SCAN": 73.8, "PBEsol": 76.9, "LDA": 84.3, "one-shot HSE06": 86.6}, "energy_of_the_change_from_the_bare_film_eV": {"for": "each pair of charges", "r²SCAN+rVV10": -2.443, "r²SCAN": -2.239, "PBEsol": -2.155, "LDA": -2.57, "one-shot HSE06": -1.939, "methods_agree_on_the_sign": "yes"}}, "r²SCAN+rVV10_stress": {"about": "The film's stress beyond its crystal's, as the mean of its two faces. It's positive where a face would shrink, and x is along the cell's first axis.", "surface_stress_N_per_m": {"xx": 3.48, "yy": 2.77, "xy": -0.66}, "the_crystal's_own_GPa": {"xx": 5.54, "yy": 5.96, "xy": 0.56}}, "r²SCAN+rVV10_polarisation": {"the_crystal's_bound_charge_by_formal_charges": "0.84 e on each face of the cell (29 μC/cm²), positive on the bottom", "opposite_charge_of_the_moved_ions_e": 1, "cations'_mean_shift_against_the_anions_along_x_y_and_the_normal_A": {"in_the_crystal": [0.201, -0.107, -0.153], "in_the_film's_middle": [0.2, -0.113, -0.174]}, "about_that_shift": "The film's is the crystal's, plus the mean change in each middle cation's offset from the centre of the 8 anions that are its nearest in the unstrained crystal. ", "that_shift_in_the_middle_along_the_crystal's_as_percent_of_it": 105}, "levels_eV": {"the_top's_vacuum_over_the_bottom's": {"r²SCAN+rVV10": -0.61, "r²SCAN": -0.62, "PBEsol": -0.56, "LDA": -0.54}, "about_the_edges": "Against the vacuum beside each face. The film's own edges are its last filled and first empty levels, wherever in the film they lie. The crystal's edges are those of the bulk, placed by the mean potential at the middle layers' cations, so they leave out surface states and confinement.", "the_film's_own_edges": {"r²SCAN+rVV10": {"top": {"ionisation_energy": 6.17, "electron_affinity": 1.62}, "bottom": {"ionisation_energy": 6.79, "electron_affinity": 2.24}, "gap": 4.55}, "one-shot HSE06": {"top": {"ionisation_energy": 6.92, "electron_affinity": 1.18}, "bottom": {"ionisation_energy": 7.54, "electron_affinity": 1.8}, "gap": 5.74}}, "the_crystal's_edges": {"r²SCAN+rVV10": {"top": {"ionisation_energy": 6.39, "electron_affinity": 1.52}, "bottom": {"ionisation_energy": 7.01, "electron_affinity": 2.14}, "gap": 4.88}, "one-shot HSE06": {"top": {"ionisation_energy": 7.14, "electron_affinity": 1.01}, "bottom": {"ionisation_energy": 7.76, "electron_affinity": 1.63}, "gap": 6.13}}, "change_in_the_crystal's_ionisation_energy_from_the_bare_film_as_the_faces'_mean": {"r²SCAN+rVV10": -0.65, "one-shot HSE06": -0.65, "methods_agree_on_the_sign": "yes"}}, "r²SCAN+rVV10_structure": {"about": "Coordinations are Hoppe's effective ones, with their weighted bond lengths. An anion's charge is Bader's, with its hydrogens'. A face's anions are those down to 1.2 Å under its outer layer of cations.", "space_group_within_0.05_A": "P1", "its_cut_leaves_two_like_faces": false, "the_crystal": {"coordination": 6.8, "bond_A": 2.139, "bader_charge_e": 2.67, "anions": ["4 O on 3 cations at 2.11 Å, -1.33 e", "4 O on 4 cations at 2.19 Å, -1.34 e"]}, "layers_of_cations_from_the_top": {"coordination": [5.8, 6.7, 6.8, 6.7, 5.9], "bond_A": [2.117, 2.139, 2.14, 2.137, 2.129], "bader_charge_e": [2.64, 2.67, 2.67, 2.67, 2.64]}, "spacings_between_them_A": [2.889, 2.905, 2.898, 2.886], "their_changes_from_the_crystal's_percent": [-0.5, 0.1, -0.2, -0.6], "each_face's_anions_and_any_foreign_ones_inside": {"top": ["1 O on 2 cations at 2.01 Å, -1.28 e", "4 O on 3 cations at 2.16 Å, -1.34 e", "2 O on 4 cations at 2.18 Å, -1.33 e", "1 OH on 2 cations at 2.20 Å, -0.70 e"], "bottom": ["2 O on 2 cations at 2.04 Å, -1.31 e", "3 O on 3 cations at 2.15 Å, -1.33 e", "2 O on 4 cations at 2.19 Å, -1.33 e", "1 OH on 2 cations at 2.22 Å, -0.69 e"]}, "cell_A": [[7.215, 0.0, 0.0], [3.591, 6.414, 0.0], [0.0, 0.0, 29.8]], "fractional_positions": {"H": "0.2980 0.3010 0.7644; 0.9253 0.5912 0.2356", "O": "0.2509 0.2528 0.7393; 0.7424 0.9603 0.7263; 0.3124 0.8562 0.7183; 0.7997 0.3282 0.7171; 0.1509 0.6298 0.7040; 0.6749 0.6794 0.6784; 0.1390 0.1806 0.6662; 0.5131 0.2658 0.6656; 0.9372 0.9484 0.6393; 0.4060 0.6419 0.6283; 0.9918 0.5402 0.6251; 0.4808 0.9873 0.6215; 0.8082 0.3333 0.6040; 0.3344 0.3566 0.5806; 0.8001 0.8580 0.5701; 0.1830 0.9451 0.5677; 0.5892 0.6328 0.5411; 0.0569 0.3370 0.5320; 0.6521 0.2236 0.5284; 0.1402 0.6732 0.5236; 0.4658 0.0177 0.5073; 0.9957 0.0409 0.4838; 0.4582 0.5381 0.4715; 0.8354 0.6360 0.4704; 0.2441 0.3120 0.4443; 0.7135 0.0243 0.4352; 0.3160 0.9049 0.4308; 0.7990 0.3594 0.4263; 0.1282 0.7040 0.4107; 0.6574 0.7243 0.3849; 0.4828 0.3206 0.3734; 0.1149 0.2240 0.3729; 0.8948 0.0048 0.3500; 0.9799 0.5933 0.3369; 0.3732 0.7100 0.3357; 0.4605 0.0344 0.3294; 0.7557 0.3945 0.3154; 0.3118 0.3949 0.2830; 0.7762 0.9159 0.2780; 0.1254 0.0221 0.2763; 0.8788 0.5220 0.2565", "Hf": "0.9834 0.9948 0.7026; 0.9914 0.4655 0.6944; 0.4767 0.0118 0.6941; 0.4750 0.5429 0.6924; 0.6708 0.6719 0.6035; 0.6531 0.1623 0.6018; 0.1480 0.2097 0.5968; 0.1335 0.7026 0.5937; 0.3301 0.3519 0.5065; 0.3183 0.8397 0.5026; 0.8028 0.8994 0.4997; 0.7920 0.3877 0.4969; 0.9898 0.0404 0.4107; 0.9808 0.5251 0.4062; 0.4645 0.5831 0.4007; 0.4516 0.0682 0.3992; 0.6710 0.7155 0.3123; 0.6090 0.2148 0.3096; 0.0903 0.7940 0.3048; 0.1052 0.2808 0.3026"}}, "run_times": ["a crystal's r²SCAN+rVV10 relaxation in VASP, with steps from PET-MAD, 2 runs (12 atoms): 430 to 597 s each on 8 vCPUs (AMD EPYC).", "a search of the faces with the learned potential PET-MAD, 5 runs (60 to 63 atoms): 255 to 501 s each on 16 vCPUs (AMD EPYC, Intel Xeon).", "a film's r²SCAN+rVV10 relaxation in VASP, with steps from PET-MAD, 4 runs (60 to 63 atoms): 666 to 865 s each on 16 vCPUs (AMD EPYC, Intel Xeon).", "relaxations with the learned potential PET-MAD, 3 runs (60 to 63 atoms): 43 to 88 s each on 8 vCPUs (AMD EPYC).", "a film's single points in VASP, in r²SCAN+rVV10, r²SCAN, PBEsol and the LDA, with Bader's charges by critic2, 2 runs (60 to 63 atoms): 1,189 to 1,309 s each on 16 vCPUs (AMD EPYC).", "a film's one-shot HSE06 single point in VASP, after one in r²SCAN+rVV10, 2 runs (60 to 63 atoms): 1,122 to 1,456 s each on 16 vCPUs (AMD EPYC, Intel Xeon).", "a crystal's single points in VASP, in r²SCAN+rVV10, r²SCAN, PBEsol and the LDA, with Bader's charges by critic2, 3 runs (12 atoms): 200 to 257 s each on 8 vCPUs (AMD EPYC).", "a crystal's one-shot HSE06 single point in VASP, after one in r²SCAN+rVV10, 4 runs (12 atoms): 124 to 188 s each on 8 vCPUs (AMD EPYC).", "a crystal's r²SCAN+rVV10 relaxation in VASP, with steps from PET-MAD (12 atoms): 473 s on 16 vCPUs (AMD EPYC).", "a crystal's single points in VASP, in r²SCAN+rVV10, r²SCAN, PBEsol and the LDA, with Bader's charges by critic2 (12 atoms): 176 s on 16 vCPUs (AMD EPYC).", "a molecule's r²SCAN+rVV10 relaxation in VASP, and its single points in the other functionals (3 atoms): 457 s on 16 vCPUs (AMD EPYC)."]}